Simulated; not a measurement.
{"formula": "Sn6As2Te3S", "space_group": "C2/m", "property": "optical response and colour of a metal", "method": {"name": "r²SCAN+rVV10", "program": "dft", "known_error": "In our tests on 21 metals, its reflectance near 633 nm missed the measured one by 4 percentage points in the median, but by 19 to 28 in copper, TiN and AuAl₂, and in an earlier test by 38 in VN."}, "notes": ["The spectrum is that of independent particles, without local fields or spin–orbit coupling. The free electrons' damping isn't calculated, but taken as 0.1 eV. The transitions between bands are smeared by 0.1 eV, and their lifetimes, which would smooth peaks and dips, are left out.", "A reflectance is a flat surface's at normal incidence, and the colour is that of its mirror reflection in daylight. They and ε are means over polarisations. The film is free-standing and has that mean ε, and the sunlight is AM1.5G. The sphere is far smaller than the wavelength, and a value for a range is a mean over photon energy.", "The lowest plasmon is taken as the first energy at which ε₁ rises through zero with an ε₂ under 2, or under 5 if that zero is sharp. The strongest peak of energy loss can lie far higher. Over 8 eV ε₁ often grazes zero, so the plasmon can be many eV wide, and another zero could have counted. Its energy hasn't been tested against measurement."], "values": {"unscreened_plasma_energy_of_free_electrons_eV": 4.16, "least_unscreened_plasma_energy_over_polarisations_eV": 3.71, "polarisation_of_plasmon_and_onset": "in the direction in which the crystal conducts best", "lowest_plasmon_eV": 15.46, "interband_onset_eV": null, "reflectance_percent": {"450 nm": 70, "550 nm": 73, "633 nm": 73, "650 nm": 72}, "permittivity_at_633_nm": {"ε1": -16, "ε2": 50}, "interband_ε2": {"0.5 eV": 55, "0.75 eV": 15, "1 eV": 11, "1.25 eV": 25, "1.5 eV": 51, "2 eV": 46, "3 eV": 16, "5 eV": 3.5}, "plasmonic_quality_−ε1/ε2_at_633_nm": 0.33, "colour_CIELAB": {"L*": 88, "a*": 0, "b*": 2, "C*": 2}, "sunlight_absorbed_by_an_opaque_piece_percent": 33, "daylight_through_a_10_nm_film_percent": 10, "width_of_hyperbolic_range_eV": 0.0, "absorption_of_a_small_sphere_in_water_um2_per_um3": {"400 to 700 nm": 8.4, "700 to 1350 nm": 2.7}, "mean_interband_ε2_from_800_to_2500_nm": 25}, "structure": {"cell": {"a": 18.697, "b": 4.213, "c": 8.554, "beta": 103.74}, "sites": [["Sn", "4i", 0.1632, 0, 0.5999], ["Sn", "4i", 0.1731, 0, 0.0662], ["Sn", "4i", 0.4931, 0, 0.2642], ["As", "4i", 0.3342, 0, 0.1663], ["Te", "2a", 0, 0, 0], ["Te", "4i", 0.3323, 0, 0.6659], ["S", "2c", 0, 0, 0.5]], "relaxed_in": "r²SCAN+rVV10", "starting_structure": "a calculated one from the Alexandria database"}, "ground_state": {"method": "r²SCAN+rVV10", "program": "dft", "energy_above_hull_meV_per_atom": 55, "magnetic_order": "none"}, "notes_on_the_results": {"notes": ["The free electrons' plasma energy is 4.16 eV (4.4 along b, 4.3 along c and 3.7 perpendicular to the bc plane). The plasmon is given for light polarised in the direction in which the crystal conducts best. That polarisation's ε₁ first rises through zero at 1.00 eV, but with an ε₂ of 11 that is too damped to count as a plasmon. The lowest zero that is sharp, or has little loss, is the plasmon at 15.46 eV.", "Up to 8 eV, the mean ε₂ of the transitions between bands has local peaks of 64 at 1.7 eV and 4.7 at 7.0 eV. For light polarised in the direction in which the crystal conducts best, the ε₂ of the transitions between bands is already over 1 at 0.3 eV, the lowest energy that is looked at, so no onset is given. A clear window, in which it stays under 1 just above the plasmon, is looked for only where the plasmon lies under 5 eV.", "Between 0.5 and 5 eV, a small sphere of it in water absorbs with its most prominent peak at 0.95 eV, where its cross-section for each volume is 5.8 μm² per μm³ and ε is −5.9 + 11i for the polarisation that absorbs most. By 5 eV that cross-section has risen further, to 151. The sphere's plasmon needs ε₁ near −3.5 and a small ε₂.", "From 0.79 eV to 0.99 eV, ε₁ is negative for one polarisation and positive for another. But to count as hyperbolic it has to be larger in size than ε₂ in both, and no such range is 0.05 eV wide. Within that stretch it comes nearest at 0.92 eV, where ε is −9.9 + 12i along b and 13 + 15i nearly perpendicular to the bc plane."]}, "run_times": {"this_property": ["r²SCAN+rVV10 single point with independent-particle optics (12 atoms, 200 k-points, 100-point k-mesh for the optics, 175 bands, k·p interpolation between the k-points): 56 s on 16 vCPUs (AMD EPYC)."]}}